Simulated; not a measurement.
{"formula": "Sr2ScUS6", "space_group": "P2_1/c", "property": "Bader charges", "method": {"name": "r²SCAN, with Bader's analysis of the density", "program": "our DFT code", "known_error": "In our tests on over 100 crystals, our DFT code's and VASP's mean charges of an element differed by 0.01 e in the median, and by about 0.3 e at most, in perchlorates, where our DFT code's match a calculation with all the electrons."}, "notes": ["A Bader charge is not an oxidation state: in a salt it's usually smaller, and in an alloy it also counts how the atoms share the space.", "Our own script averages the atoms' charges, and gives any maximum of the density on a bond between two like atoms of a non-metal or metalloid to those atoms.", "The values leave out spin–orbit coupling.", "The remaining notes are on the crystal's structure and ground state.", "A partly filled 5f shell has several states in r²SCAN, and a calculation can end in one that is up to 0.1 eV per atom above the lowest, with another gap and another ranking of the magnetic orders.", "The ground state's moments on uranium are the spins alone, without the orbital moments that spin–orbit coupling brings. The real moments on uranium, and their order, may be quite different, or they may vanish.", "r²SCAN puts the filled 5f levels of uranium too high and the empty ones too low, so the real gap may be much wider than r²SCAN's.", "With spin–orbit coupling a gap in r²SCAN is usually too narrow, so it needn't be nearer the real one than the gap without.", "r²SCAN can choose the wrong magnetic order, or give one to a crystal that really has none."], "caution": "The crystal's structure or ground state is in some doubt; see the notes after the results.", "values": {"mean_charges_e": {"Sr": 1.57, "Sc": 1.89, "U": 2.18, "S": -1.2}, "mean_basin_volumes_Å3": {"Sr": 19.1, "Sc": 10.2, "U": 18.1, "S": 29.9}}, "structure": {"cell": {"a": 6.838, "b": 7.254, "c": 12, "beta": 124.29}, "sites": [["Sr", "4e", 0.2238, 0.0775, 0.7484], ["Sc", "2a", 0, 0, 0], ["U", "2d", 0.5, 0, 0.5], ["S", "4e", 0.1398, 0.1982, 0.4481], ["S", "4e", 0.2534, 0.6961, 0.4477], ["S", "4e", 0.349, 0.0254, 0.2476]], "relaxed_in": "r²SCAN", "starting_structure": "a calculated one from the Alexandria database"}, "ground_state": {"method": "r²SCAN", "program": "our DFT code", "energy_above_hull_meV_per_atom": 0, "magnetic_order": "antiferromagnetic"}, "notes_on_the_results": {"notes": ["The remaining notes are on the crystal's structure and ground state.", "The ground state's band edges weren't searched for again with spin–orbit coupling, so its gap with that may be too wide."]}, "run_times": {"this_property": ["Our DFT code, r²SCAN single point with Bader charges (40 atoms, 45 k-points, spin-polarised): 56 s on 16 vCPUs (Intel Xeon)."]}}